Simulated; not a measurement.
{"formula": "C8H13NO3S", "space_group": "P2_1", "property": "electric field gradients and quadrupole couplings", "method": {"name": "r²SCAN+rVV10", "program": "dft", "known_error": "In our tests on 74 crystals, 83 quadrupole couplings of various elements lay typically 10% from the measured ones, and within 25% four times in five, though small ones can be far off."}, "notes": ["The gradients are for atoms at rest. Vzz is the tensor's principal value of largest size. A coupling is the size of eQVzz/h, for the isotope's tabulated quadrupole moment Q (Stone, IAEA, INDC(NDS)-0833, 2021). A site's number counts its element's sites in the structure's order.", "Our tests had no ²H, and no ¹⁴N in a molecule. Where water or a CH₃, NH₃ or NH₄ group turns, a measured coupling is an average, and can be far smaller.", "The remaining notes are on the crystal's structure and ground state.", "In a crystal of molecules, the gap in r²SCAN+rVV10 was typically 35 to 45% narrower than by G₀W₀ in our tests."], "caution": "Some of these results are doubtful; see the notes after them.", "values": {"sites": {"C1": {"Vzz_1e21_V_per_m2": -0.9, "asymmetry": 0.8}, "C2": {"Vzz_1e21_V_per_m2": -0.68, "asymmetry": 0.75}, "C3": {"Vzz_1e21_V_per_m2": 5.6, "asymmetry": 0.25}, "C4": {"Vzz_1e21_V_per_m2": 3.27, "asymmetry": 0.2}, "C5": {"Vzz_1e21_V_per_m2": -0.76, "asymmetry": 0.87}, "C6": {"Vzz_1e21_V_per_m2": -0.79, "asymmetry": 0.63}, "C7": {"Vzz_1e21_V_per_m2": 3.51, "asymmetry": 0.08}, "C8": {"Vzz_1e21_V_per_m2": -0.63, "asymmetry": 0.73}, "H1": {"Vzz_1e21_V_per_m2": 2.75, "asymmetry": 0.01, "isotope": "2H", "quadrupole_coupling_size_MHz": 0.19, "highest_NQR_line_MHz": 0.143}, "H2": {"Vzz_1e21_V_per_m2": 2.72, "asymmetry": 0.02, "isotope": "2H", "quadrupole_coupling_size_MHz": 0.188, "highest_NQR_line_MHz": 0.142}, "H3": {"Vzz_1e21_V_per_m2": 2.64, "asymmetry": 0.07, "isotope": "2H", "quadrupole_coupling_size_MHz": 0.182, "highest_NQR_line_MHz": 0.14}, "H4": {"Vzz_1e21_V_per_m2": 2.76, "asymmetry": 0.03, "isotope": "2H", "quadrupole_coupling_size_MHz": 0.191, "highest_NQR_line_MHz": 0.144}, "H5": {"Vzz_1e21_V_per_m2": 2.75, "asymmetry": 0.07, "isotope": "2H", "quadrupole_coupling_size_MHz": 0.19, "highest_NQR_line_MHz": 0.146}, "H6": {"Vzz_1e21_V_per_m2": 2.71, "asymmetry": 0.03, "isotope": "2H", "quadrupole_coupling_size_MHz": 0.187, "highest_NQR_line_MHz": 0.142}, "H7": {"Vzz_1e21_V_per_m2": 2.76, "asymmetry": 0.03, "isotope": "2H", "quadrupole_coupling_size_MHz": 0.191, "highest_NQR_line_MHz": 0.144}, "H8": {"Vzz_1e21_V_per_m2": 2.68, "asymmetry": 0.06, "isotope": "2H", "quadrupole_coupling_size_MHz": 0.185, "highest_NQR_line_MHz": 0.142}, "H9": {"Vzz_1e21_V_per_m2": 2.77, "asymmetry": 0.01, "isotope": "2H", "quadrupole_coupling_size_MHz": 0.192, "highest_NQR_line_MHz": 0.144}, "H10": {"Vzz_1e21_V_per_m2": 2.74, "asymmetry": 0.01, "isotope": "2H", "quadrupole_coupling_size_MHz": 0.189, "highest_NQR_line_MHz": 0.142}, "H11": {"Vzz_1e21_V_per_m2": 2.76, "asymmetry": 0.02, "isotope": "2H", "quadrupole_coupling_size_MHz": 0.191, "highest_NQR_line_MHz": 0.144}, "H12": {"Vzz_1e21_V_per_m2": 2.69, "asymmetry": 0.03, "isotope": "2H", "quadrupole_coupling_size_MHz": 0.186, "highest_NQR_line_MHz": 0.141}, "H13": {"Vzz_1e21_V_per_m2": 2.64, "asymmetry": 0.06, "isotope": "2H", "quadrupole_coupling_size_MHz": 0.182, "highest_NQR_line_MHz": 0.139}, "O1": {"Vzz_1e21_V_per_m2": 12.1, "asymmetry": 0.3, "isotope": "17O", "quadrupole_coupling_size_MHz": 7.51, "highest_NQR_line_MHz": 2.21}, "O2": {"Vzz_1e21_V_per_m2": -16.9, "asymmetry": 0.94, "isotope": "17O", "quadrupole_coupling_size_MHz": 10.5, "highest_NQR_line_MHz": 2.8}, "O3": {"Vzz_1e21_V_per_m2": 12.3, "asymmetry": 0.33, "isotope": "17O", "quadrupole_coupling_size_MHz": 7.59, "highest_NQR_line_MHz": 2.23}, "N": {"Vzz_1e21_V_per_m2": -12.1, "asymmetry": 0.22, "Vzz_axis": "at 75° to its shortest bond (to C)", "isotope": "14N", "quadrupole_coupling_size_MHz": 5.96, "highest_NQR_line_MHz": 4.8}, "S": {"Vzz_1e21_V_per_m2": 5.88, "asymmetry": 0.61, "isotope": "33S", "quadrupole_coupling_size_MHz": 9.87, "highest_NQR_line_MHz": 5.23}}}, "structure": {"cell": {"a": 6.084, "b": 8.856, "c": 7.946, "beta": 93.56}, "sites": [["C", "2a", 0.0365, 0, 0.2017], ["C", "2a", 0.035, 0.3698, 0.9196], ["C", "2a", 0.0976, 0.6282, 0.535], ["C", "2a", 0.1587, 0.5404, 0.6953], ["C", "2a", 0.2861, 0.3533, 0.9258], ["C", "2a", 0.3406, 0.6132, 0.8096], ["C", "2a", 0.3554, 0.2973, 0.7551], ["C", "2a", 0.3911, 0.5081, 0.9628], ["H", "2a", 0.0157, 0.8918, 0.9532], ["H", "2a", 0.0424, 0.7638, 0.1236], ["H", "2a", 0.0614, 0.0918, 0.5222], ["H", "2a", 0.0831, 0.1008, 0.1332], ["H", "2a", 0.1034, 0.7496, 0.5512], ["H", "2a", 0.1769, 0.9679, 0.2862], ["H", "2a", 0.2859, 0.7248, 0.8483], ["H", "2a", 0.3056, 0.1802, 0.7314], ["H", "2a", 0.3411, 0.2725, 0.0228], ["H", "2a", 0.3243, 0.5544, 0.0765], ["H", "2a", 0.4311, 0.9959, 0.0109], ["H", "2a", 0.4861, 0.6308, 0.7383], ["H", "2a", 0.4655, 0.8039, 0.2518], ["O", "2a", 0.2465, 0.3273, 0.3192], ["O", "2a", 0.268, 0.5919, 0.4194], ["O", "2a", 0.4123, 0.9252, 0.544], ["N", "2a", 0.2421, 0.396, 0.6271], ["S", "2a", 0.3508, 0.4233, 0.446]], "relaxed_in": "r²SCAN+rVV10", "starting_structure": "a measured one from the Crystallography Open Database"}, "ground_state": {"method": "r²SCAN+rVV10", "program": "dft", "energy_above_hull_meV_per_atom": 196, "magnetic_order": "none"}, "notes_on_the_results": {"notes": ["By Löwdin's projections, N's p orbital along the axis of Vzz holds 1.74 electrons, and the two across it 1.18 each on average. These counts move charge from anions to cations, so they compare only between sites with like neighbours, and to about 0.03 electron. In our tests such counts followed large changes of a gradient, but not always those of about 10%.", "Where the asymmetry is near 1, Vzz's sign and axis say little.", "The remaining notes are on the crystal's structure and ground state.", "Its volume ends 5% smaller than in the measured structure from which it began. The calculation leaves out thermal and zero-point expansion."]}, "run_times": {"this_property": ["r²SCAN+rVV10 single point with electric field gradients (52 atoms, 90 k-points): 28 s on 16 vCPUs (AMD EPYC).", "r²SCAN+rVV10 single point (52 atoms, 90 k-points): 40 s on 16 vCPUs (Intel Xeon).", "Together these used 18 vCPU-minutes."]}}